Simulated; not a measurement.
{"formula": "Ca5O4(OH)2", "space_group": "P-3m1", "property": "Bader charges", "method": {"name": "r²SCAN+rVV10, with Bader's analysis of the density", "program": "our DFT code", "known_error": "In our tests on over 100 crystals, our DFT code's and VASP's mean charges of an element differed by 0.01 e in the median, and by about 0.3 e at most, in perchlorates, where our DFT code's match a calculation with all the electrons."}, "notes": ["Sites are numbered by element in the order of the structure's list, and are given only where an element's atoms differ by 0.05 e or more.", "A Bader charge is not an oxidation state: in a salt it's usually smaller, and in an alloy it also counts how the atoms share the space.", "Our own script averages the atoms' charges, and gives any maximum of the density on a bond between two like atoms of a non-metal or metalloid to those atoms.", "The remaining notes are on the crystal's structure and ground state.", "The gap in r²SCAN+rVV10 is typically 20 to 30% too narrow, by our tests."], "values": {"mean_charges_e": {"Ca": 1.54, "O": -1.47, "H": 0.55}, "charges_of_unlike_sites_e": {"O1": -1.52, "O2": -1.36, "O3": -1.52}, "mean_basin_volumes_Å3": {"Ca": 11.6, "O": 16.6, "H": 2.7}}, "structure": {"cell": {"a": 3.416, "c": 16.144}, "sites": [["Ca", "1a", 0, 0, 0], ["Ca", "2d", "1/3", "2/3", 0.1699], ["Ca", "2d", "1/3", "2/3", 0.6595], ["O", "2c", 0, 0, 0.2549], ["O", "2d", "1/3", "2/3", 0.4149], ["O", "2d", "1/3", "2/3", 0.9151], ["H", "2d", "1/3", "2/3", 0.4744]], "relaxed_in": "r²SCAN+rVV10", "starting_structure": "a calculated one, made by putting other elements into a structure from the Materials Project or the Crystallography Open Database and relaxing it with the learned potential PET-OMat"}, "ground_state": {"method": "r²SCAN+rVV10", "program": "our DFT code", "energy_above_hull_meV_per_atom": 18, "magnetic_order": "none"}, "run_times": {"this_property": ["Our DFT code, r²SCAN+rVV10 single point with Bader charges (13 atoms, 288 k-points): 12 s on 4 vCPUs (AMD EPYC)."]}}